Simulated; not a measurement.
{"formula": "BaB2Se4", "space_group": "Cc", "property": "spin–orbit splittings at the band edges", "method": {"name": "r²SCAN with spin–orbit coupling", "program": "dft", "known_error": "In our tests on 11 semiconductors with no atom heavier than tellurium, r²SCAN's split-off energies were typically 5% under the measured ones (in Carrier and Wei, arXiv:cond-mat/0403409), while its gaps are usually too narrow, and its spin splittings have had only one test against measurement (Sakano et al., arXiv:1205.3005)."}, "notes": ["The bands, and so the gap, were made self-consistent with spin–orbit coupling, with no atom moved.", "Coordinates of k are in the reciprocal axes of the conventional cell.", "The remaining notes are on the crystal's structure and ground state.", "The gap in r²SCAN+rVV10 is typically 20 to 30% too narrow, by our tests."], "values": {"r²SCAN_gap_without_the_coupling_eV": 2.42, "r²SCAN_gap_with_the_coupling_eV": 2.4, "valence_top_at": "near k = (0, 0.13, 0)", "conduction_bottom_at": "near k = (0.4, 0, −0.38)", "valence_spin_splitting_meV": 19, "valence_spin_splitting_coefficient_α_eV_Å": 0.21, "conduction_spin_splitting_meV": 9}, "structure": {"cell": {"a": 6.927, "b": 16.517, "c": 6.38, "beta": 112.34}, "sites": [["Ba", "4a", 0, 0.1556, 0], ["B", "4a", 0.0821, 0.4798, 0.9101], ["B", "4a", 0.3109, 0.1352, 0.588], ["Se", "4a", 0.105, 0.2191, 0.5301], ["Se", "4a", 0.2712, 0.4854, 0.7311], ["Se", "4a", 0.3088, 0.0475, 0.7906], ["Se", "4a", 0.4904, 0.1399, 0.4133]], "relaxed_in": "r²SCAN+rVV10", "starting_structure": "a guess, made by putting other elements into another crystal's structure, and relaxing or resizing it with learned potentials"}, "ground_state": {"method": "r²SCAN+rVV10", "program": "dft", "energy_above_hull_meV_per_atom": 0, "magnetic_order": "none"}, "notes_on_the_results": {"notes": ["Without the coupling, neither edge is a threefold level that lies clear of the other bands, so no split-off energy is given.", "Spins at the valence edge: the band's two branches lie 19 meV apart. The edge lies 0.048 Å⁻¹ from Γ, where time reversal makes them meet, and 5.5 meV higher than the band there. Near Γ they part by 2αk, with a linear coefficient α of 0.21 eV Å along [0 1 0], 0.15 roughly along [1 0 −3], and next to nothing at right angles to both. The spins mix Rashba's pattern with Dresselhaus's. Their component along any one axis makes up at most 68% of their squared length, with each direction of k weighted by its splitting squared. Rashba's pattern makes up 53% of the spins' squared length, with the same weights.", "Spins at the conduction edge: the band's two branches lie 9.2 meV apart. The edge is a valley away from the k-points at which time reversal makes them meet, so it has no linear coefficient. Of such points the band comes nearest to the edge at the zone-boundary point k = (0.5, 0.5, −0.5), 73 meV higher, near which its branches part by 2αk, with α of 0.05 eV Å roughly along [1 −1 3], under 0.05 roughly along [1 1 3], and next to nothing at right angles to both."]}, "run_times": {"this_property": ["r²SCAN single point, 2 runs (14 atoms): 16 s (32 k-points) and 33 s (120 k-points) on 4 vCPUs (AMD EPYC).", "r²SCAN single point with band energies (14 atoms, 32 k-points, bands at 80 k-points): 21 s on 16 vCPUs (AMD EPYC).", "r²SCAN single point with band energies, 2 runs (14 atoms, 32 k-points): 22 s (bands at 15 k-points) and 26 s (bands at 25 k-points) on 4 vCPUs (AMD EPYC).", "r²SCAN+SOC single point with band energies (14 atoms, 32 k-points, with a search for the band edges over many further k-points): 83 s on 16 vCPUs (AMD EPYC).", "Together these used 34 vCPU-minutes."]}}